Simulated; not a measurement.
{"formula": "K3BeF5", "space_group": "I4/mcm", "property": "Bader charges", "method": {"name": "r²SCAN, with Bader's analysis of the density", "program": "our DFT code", "known_error": "In our tests on over 100 crystals, our DFT code's and VASP's mean charges of an element differed by 0.01 e in the median, and by about 0.3 e at most, in perchlorates, where our DFT code's match a calculation with all the electrons."}, "notes": ["A Bader charge is not an oxidation state: in a salt it's usually smaller, and in an alloy it also counts how the atoms share the space.", "Our own script averages the atoms' charges, and gives any maximum of the density on a bond between two like atoms of a non-metal or metalloid to those atoms.", "The remaining notes are on the crystal's structure and ground state.", "A measured crystal that otherwise matches it is reported with a distortion to a lower symmetry, which the calculated one lacks.", "The gap of a halide in r²SCAN is typically 25 to 35% too narrow, by our tests."], "values": {"mean_charges_e": {"K": 0.89, "Be": 1.78, "F": -0.89}, "mean_basin_volumes_Å3": {"K": 18.3, "Be": 1.3, "F": 15.7}}, "structure": {"cell": {"a": 7.08, "c": 10.74}, "sites": [["K", "4a", 0, 0, 0.25], ["K", "8h", 0.1783, 0.6783, 0], ["Be", "4b", 0, 0.5, 0.25], ["F", "4c", 0, 0, 0], ["F", "16l", 0.1249, 0.6249, 0.3355]], "relaxed_in": "r²SCAN", "starting_structure": "a measured one from the Crystallography Open Database"}, "ground_state": {"method": "r²SCAN", "program": "our DFT code", "energy_above_hull_meV_per_atom": 0, "magnetic_order": "none"}, "notes_on_the_results": {"notes": ["The remaining notes are on the crystal's structure and ground state.", "The crystal's relaxation began in space group P4/ncc with 36 atoms in the primitive cell, and ended within 0.03 Å of the higher symmetry of space group I4/mcm."]}, "run_times": {"this_property": ["Our DFT code, r²SCAN single point with Bader charges (18 atoms, 144 k-points): 17 s on 4 vCPUs (AMD EPYC)."]}}